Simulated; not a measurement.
{"formula": "Cu2MnSnSe4", "space_group": "I-42m", "property": "vacancy", "of": {"defect": "Cu vacancy", "charge": 0}, "method": {"name": "r²SCAN supercell, relaxed in a fixed cell", "program": "dft", "known_error": "In 25 pure metals the vacancy's energy was 0.3 eV from the measured one on average and up to 1.1 eV off, and five vacancies other than O's in compounds with a gap were 0.2 to 1.1 eV too low; no alloy or metallic compound was checked, and of magnetic compounds only two oxides, whose O vacancies were 0.3 and 0.9 eV too high."}, "notes": ["It is in an antiferromagnetic supercell of 64 atoms that repeats every 11.5 Å.", "In the compound the chemical potential of Cu is at most its element's, and wherever it is lower, the vacancy costs less by as much.", "This functional tends to spread holes that may really be localised, with a distortion and a deep level, and no starting structure was made to localise a single one.", "Only the neutral defect was calculated, though in a crystal with a gap a charged one may cost less.", "The values leave out spin–orbit coupling.", "The remaining notes are on the crystal's structure and ground state.", "r²SCAN can choose the wrong magnetic order, or give one to a crystal that really has none."], "caution": "Some of these results are doubtful; see the notes after them.", "structure": {"cell": {"a": 5.764, "c": 11.408}, "sites": [["Cu", "4d", 0, 0.5, 0.25], ["Mn", "2a", 0, 0, 0], ["Sn", "2b", 0, 0, 0.5], ["Se", "8i", 0.2468, 0.2468, 0.1362]], "relaxed_in": "r²SCAN", "starting_structure": "a calculated one from the Materials Project"}, "values": {"formation_energy_with_its_atom_put_in_its_element_eV": 0.36, "the_same_with_no_atom_moved_eV": 0.52, "element_as": "fcc Cu (space group Fm-3m)", "change_of_net_moment_muB": null}, "ground_state": {"method": "r²SCAN", "program": "dft", "energy_above_hull_meV_per_atom": 12, "magnetic_order": "antiferromagnetic"}, "notes_on_the_results": {"notes": ["Relaxing moves the nearest atoms: 4 Se by 0.08 Å inwards.", "It has a net moment of 0.09 μB. This cell's electrons don't divide between the spins in whole numbers, as a lone defect's would, so its moment is unsure. The crystal's gap in r²SCAN is 0.16 eV, and the vacancy leaves 1.0 holes in the valence band or near it. Electrons or holes crowd the band of so small a cell, and an estimate of that, 0.11 eV, has been taken off the energy. Even so, the vacancy's energy can lie 0.5 eV from a lone one's.", "A learned potential (PET-OMat) gave DFT its first guess, and found no other low minimum by pushing the atoms around this vacancy.", "The remaining notes are on the crystal's structure and ground state.", "The ground state's band edges weren't searched for again with spin–orbit coupling, so its gap with that may be too wide.", "Calculated moments can open a gap as narrow as this crystal's in one that is really a metal, as r²SCAN's do in TaSe₂, though a real gap may also be wider."]}, "run_times": {"this_property": ["The learned potential PET-OMat, relaxations of a supercell with a vacancy (63 atoms, 1 defect position): 29 s on 16 vCPUs (AMD EPYC).", "r²SCAN relaxation in a fixed cell, 2 runs (6 k-points, spin-polarised): 3.0 min (64 atoms, 4 steps) and 4.6 min (63 atoms, 5 steps) on 16 vCPUs (Intel Xeon).", "r²SCAN single point, 4 runs (spin-polarised): from 35 s (16 atoms, 144 k-points) to 3.0 min (63 atoms, 36 k-points) on 16 vCPUs, summing to 6.3 min.", "r²SCAN single point (16 atoms, 24 k-points, spin-polarised): 80 s on 4 vCPUs (Intel Xeon).", "Together these used 3.9 vCPU-hours.", "Its runs, timed or not, include those on the perfect crystal, but not any shared ones behind its element's energy."]}}